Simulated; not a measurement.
{"formula": "CuNb2O6", "space_group": "Pbcn", "property": "band gap and magnetic moments under pressure", "method": {"name": "r²SCAN, from cells of slightly less and more volume with the shape and atoms relaxed, at 0 K", "program": "dft", "known_error": "In our tests of r²SCAN on nine mostly stiff crystals without moments, the gap's dE/d ln V was on average 1.0 eV from the measured one and its dE/dP 7 meV per GPa, though a soft crystal's error per GPa can be many times that, and those tests say nothing of a magnet's slopes."}, "notes": ["The remaining notes are on the crystal's structure and ground state.", "r²SCAN can choose the wrong magnetic order, or give one to a crystal that really has none."], "caution": "Some of these results are doubtful; see the notes after them.", "structure": {"cell": {"a": 14.133, "b": 5.605, "c": 5.138}, "sites": [["Cu", "4c", 0, 0.1694, 0.25], ["Nb", "8d", 0.1594, 0.3151, 0.7106], ["O", "8d", 0.0843, 0.09, 0.8449], ["O", "8d", 0.0919, 0.399, 0.3918], ["O", "8d", 0.2408, 0.3687, 0.0366]], "relaxed_in": "r²SCAN", "starting_structure": "a measured one from the Crystallography Open Database"}, "values": {"gap_slope_with_pressure_meV_per_GPa": null, "gap_slope_with_log_volume_eV": null, "least_direct_gap_slope_with_log_volume_eV": null, "log_moment_slope_with_log_volume": 0.25, "hydrostatic_bulk_modulus_GPa": 129}, "ground_state": {"method": "r²SCAN", "program": "dft", "energy_above_hull_meV_per_atom": 6, "band_gap_eV": 1.41, "magnetic_order": "antiferromagnetic"}, "notes_on_the_results": {"notes": ["With 2% less and more volume (steps of 0.02 in ln V), and the shape and atoms relaxed, in the same magnetic order, the pressure changes by +2.85 and −2.31 GPa, which is a bulk modulus of 129 GPa. Each 1% of volume changes a by 0.35%, b by 0.20% and c by 0.46%.", "The r²SCAN gap changes by −111 meV when squeezed and by +140 meV when stretched. Those make no single slope. The squeezed side alone gives a dE/d ln V of 5.57 eV and the stretched side 7.02, and neither counts as a result.", "The least direct gap changes by −109 meV when squeezed and by +137 meV when stretched. Those make no single slope. The squeezed side alone gives a dE/d ln V of 5.45 eV and the stretched side 6.86, and neither counts as a result.", "The integral of the spin density's size, which is 0.12 μB per atom, changes by −0.43% when squeezed and by +0.55% when stretched, so d ln m/d ln V is 0.25.", "The remaining notes are on the crystal's structure and ground state.", "Without a U, the gap in r²SCAN of a compound with moments on an open d shell can be several times too narrow."]}, "run_times": {"this_property": ["r²SCAN relaxation in a fixed cell, 6 runs (36 atoms, 100 k-points, spin-polarised): from 4.0 min (7 steps) to 5.7 min (8 steps) on 16 vCPUs (AMD EPYC), summing to 29 min.", "r²SCAN single point with band energies, 3 runs (36 atoms, 100 k-points, spin-polarised): from 1.8 min (bands at 56 k-points) to 4.7 min (bands at 55 k-points) on 16 vCPUs, summing to 9.8 min.", "Together these used 10 vCPU-hours."]}}